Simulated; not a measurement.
{"formula": "Sr4SbAsN", "space_group": "Cmcm", "property": "relaxed structure and formation energy", "method": {"name": "r²SCAN+rVV10", "program": "dft"}, "notes": ["A learned potential took the relaxation's first steps, and DFT finished it. No distortion of lower symmetry was looked for, except any that an order of spins or orbitals brings, so the crystal may be unstable against one.", "The values with spin–orbit coupling rest on a further run, with no atom moved and the spins started along c. All the others leave it out.", "The hull is built from a list of measured and predicted phases of these elements, in the same method. Most of those were relaxed by a learned potential and then loosely by DFT, which in a few left the potential's cell as it was.", "The states at the Fermi level are averaged over about 0.1 eV.", "A label such as Sr1 counts that element's sites, in the structure's order.", "Our list of phases has no other structure of this formula, so none was compared.", "r²SCAN+rVV10 can give a metal moments that are too large, or that the real one lacks, and can choose the wrong order."], "caution": "Some of these results are doubtful; see the notes after them.", "structure": {"cell": {"a": 7.024, "b": 16.644, "c": 7.036}, "sites": [["Sr", "4c", 0, 0.0779, 0.25], ["Sr", "4c", 0, 0.4133, 0.25], ["Sr", "8d", 0.25, 0.25, 0], ["Sb", "4c", 0, 0.6097, 0.25], ["As", "4c", 0, 0.884, 0.25], ["N", "4c", 0, 0.2502, 0.25]], "relaxed_in": "r²SCAN+rVV10", "before_relaxation": {"source": "a calculated one from the Alexandria database", "space_group": "Cmcm", "cell": {"a": 7.119, "b": 16.734, "c": 7.131}, "sites": [["Sr", "4c", 0, 0.0785, 0.25], ["Sr", "4c", 0, 0.4124, 0.25], ["Sr", "8d", 0.25, 0.25, 0], ["Sb", "4c", 0, 0.6097, 0.25], ["As", "4c", 0, 0.8841, 0.25], ["N", "4c", 0, 0.251, 0.25]]}}, "values": {"formation_energy_eV_per_atom": -1.119, "energy_above_hull_meV_per_atom": 99, "cohesive_energy_eV_per_atom": 3.75, "band_gap_eV": 0.0, "states_at_fermi_level_per_eV_per_atom": 0.49, "unenhanced_sommerfeld_coefficient_mJ_per_K2_per_mol_of_atoms": 1.16, "density_g_per_cm3": 4.53, "volume_Å3_per_atom": 29.38, "magnetic_order": "ferromagnetic", "kind_of_order_is_decided_in_this_method": false, "net_moment_μB_per_formula_unit": 0.44, "formation_energy_with_spin_orbit_eV_per_atom": -1.121, "band_gap_with_spin_orbit_eV": 0.0, "states_at_fermi_level_with_spin_orbit_per_eV_per_atom": 0.5, "dimensions_of_bonding": 3, "is_polar": false, "nearest_neighbours_Å": {"Sr–N": 2.49, "Sr–As": 3.23, "Sr–Sb": 3.27}, "neighbours": {"Sr1": "1 N at 2.87 Å, 3 As (1 at 3.23 and 2 at 3.57 Å) and 2 Sb at 3.55 Å", "Sr2": "1 N at 2.71 Å, 3 Sb (1 at 3.27 and 2 at 3.54 Å) and 2 As at 3.55 Å", "Sr3": "2 N at 2.49 Å (180° apart), 2 As at 3.34 Å and 2 Sb at 3.41 Å", "Sb": "9 Sr at 3.27 to 3.55 Å", "As": "9 Sr at 3.23 to 3.57 Å", "N": "6 Sr (4 at 2.49, 1 at 2.71 and 1 at 2.87 Å) [NSr₆ octahedron, uneven bonds]"}, "shortest_distances_of_other_pairs_Å": {"Sr–Sr": 3.51}, "lowest_mixture_of_other_formulas": [{"formula": "Sr3SbN", "space_group": "Pm-3m", "share_of_atoms": 0.571, "formation_energy_eV_per_atom": -1.17, "structure_is_from": "the Materials Project"}, {"formula": "Sr5As4", "space_group": "Cmce", "share_of_atoms": 0.321, "formation_energy_eV_per_atom": -1.361, "structure_is_by_analogy": true}, {"formula": "Sr5Sb4", "space_group": "Cmce", "share_of_atoms": 0.064, "formation_energy_eV_per_atom": -1.254, "structure_is_by_analogy": true}, {"formula": "SrN2", "space_group": "I4/mmm", "share_of_atoms": 0.043, "formation_energy_eV_per_atom": -0.73, "structure_is_from": "the Materials Project"}], "energy_above_that_mixture_meV_per_atom": 99}, "notes_on_the_results": {"notes": ["Through its 3 As and 1 N, Sr1 shares edges with 6 Sr, and corners with 17 Sr (Sr–As/N–Sr 82 to 180°). Through its 2 As and 1 N, Sr2 shares edges with 4 Sr, and corners with 13 Sr (Sr–As/N–Sr 82 to 180°). Through its 2 As and 2 N, Sr3 shares edges with 8 Sr, and corners with 10 Sr (Sr–N/As–Sr 96 to 180°). That count leaves out Sb.", "The formation energy is relative to fcc Sr (ferromagnetic in r²SCAN+rVV10, unlike the real metal; the moments lower that metal by about 8 meV per Sr atom), rhombohedral Sb, grey As and N₂ molecules.", "The magnetic order is undecided, since the lowest states are too close to rank with confidence."], "on_the_method": {"known_error": "On compounds with a large volume per atom in our tests, it missed measured formation enthalpies by 0.06 eV per atom and volumes by 1.7% on average. Its competing phases and elements may have used any of our builds. Put on one zero, their energies agreed within 0.13 meV per atom in nine of ten, but about one magnetic run in fifty ended in another state."}}, "run_times": {"relaxation_and_ground_state": ["The learned potential PET-MAD, first guess at the structure, which DFT may not use (14 atoms): 12 s on 4 vCPUs (AMD EPYC).", "r²SCAN+rVV10 single point, 2 runs (14 atoms): 35 s (90 k-points, light settings) and 49 s (36 k-points, spin-polarised) on 4 vCPUs (Intel Xeon).", "r²SCAN+rVV10 single point, 13 runs (spin-polarised): from 8 s (14 atoms, 144 k-points, light settings) to 63 s (28 atoms, 45 k-points, light settings) on 16 vCPUs, summing to 5.4 min.", "r²SCAN+rVV10 relaxation, 4 runs (spin-polarised): from 24 s (14 atoms, 120 k-points, 5 steps) to 2.8 min (28 atoms, 60 k-points, 5 steps) on 16 vCPUs, summing to 7.4 min.", "r²SCAN+rVV10 single point (14 atoms, 90 k-points, spin-polarised, light settings): 56 s on 16 vCPUs (Intel Xeon).", "r²SCAN+rVV10 single point with band energies (14 atoms, 300 k-points, bands at 110 k-points, spin-polarised): 2.7 min on 16 vCPUs (Intel Xeon).", "r²SCAN+rVV10 single point with density of states (14 atoms, 48 k-points, 384-point k-mesh for the density of states, spin-polarised): 21 s on 16 vCPUs (AMD EPYC).", "r²SCAN+rVV10+SOC single point with density of states (14 atoms, 48 k-points, 384-point k-mesh for the density of states): 68 s on 16 vCPUs (AMD EPYC).", "Together these used 4.9 vCPU-hours."]}}